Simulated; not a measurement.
{"formula": "NbMnAs", "space_group": "Pnma", "property": "Bader charges", "method": {"name": "r²SCAN, with Bader's analysis of the density", "program": "our DFT code", "known_error": "In our tests on over 100 crystals, our DFT code's and VASP's mean charges of an element differed by 0.01 e in the median, and by about 0.3 e at most, in perchlorates, where our DFT code's match a calculation with all the electrons."}, "notes": ["A Bader charge is not an oxidation state: in a salt it's usually smaller, and in an alloy it also counts how the atoms share the space.", "Our own script averages the atoms' charges, and gives any maximum of the density on a bond between two like atoms of a non-metal or metalloid to those atoms.", "Electrons between the atoms, as in an electride, count as an atom's unless the density has a maximum there.", "The remaining notes are on the crystal's structure and ground state.", "r²SCAN can give a metal moments that are too large, or that the real one lacks, and can choose the wrong order."], "values": {"mean_charges_e": {"Nb": 0.98, "Mn": 0.36, "As": -1.35}, "mean_basin_volumes_Å3": {"Nb": 14.9, "Mn": 11.8, "As": 18.4}}, "structure": {"cell": {"a": 6.418, "b": 3.609, "c": 7.787}, "sites": [["Nb", "4c", 0.0362, 0.25, 0.1629], ["Mn", "4c", 0.1409, 0.25, 0.562], ["As", "4c", 0.2648, 0.25, 0.8649]], "relaxed_in": "r²SCAN", "starting_structure": "a calculated one from the Alexandria database"}, "ground_state": {"method": "r²SCAN", "program": "our DFT code", "energy_above_hull_meV_per_atom": 2, "magnetic_order": "antiferromagnetic"}, "run_times": {"this_property": ["Our DFT code, r²SCAN single point with Bader charges (12 atoms, 528 k-points, spin-polarised): 68 s on 16 vCPUs (AMD EPYC)."]}}